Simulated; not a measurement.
{"formula": "Ca3LaAs3", "space_group": "P2_13", "property": "relaxed structure and formation energy", "method": {"name": "r²SCAN+rVV10", "program": "dft"}, "notes": ["A learned potential took the relaxation's first steps, and DFT finished it. No distortion of lower symmetry was looked for, except any that an order of spins or orbitals brings, so the crystal may be unstable against one.", "The hull is built from a list of measured and predicted phases of these elements, in the same method. Most of those were relaxed by a learned potential and then loosely by DFT, which in a few left the potential's cell as it was.", "A label such as Ca1 counts that element's sites, in the structure's order.", "The formation energy is relative to fcc Ca, double hcp La and grey As.", "Our list of phases has no other structure of this formula, so none was compared.", "The gap in r²SCAN+rVV10 is typically 20 to 30% too narrow, by our tests."], "structure": {"cell": {"a": 9.005}, "sites": [["Ca", "4a", 0.0665, 0.0665, 0.0665], ["Ca", "4a", 0.5704, 0.5704, 0.5704], ["Ca", "4a", 0.8146, 0.8146, 0.8146], ["La", "4a", 0.3165, 0.3165, 0.3165], ["As", "12b", 0.0006, 0.7499, 0.1237]], "relaxed_in": "r²SCAN+rVV10", "before_relaxation": {"source": "a calculated one from the Alexandria database", "space_group": "P2_13", "cell": {"a": 9.078}, "sites": [["Ca", "4a", 0.0656, 0.0656, 0.0656], ["Ca", "4a", 0.5694, 0.5694, 0.5694], ["Ca", "4a", 0.8139, 0.8139, 0.8139], ["La", "4a", 0.3154, 0.3154, 0.3154], ["As", "12b", 0.0002, 0.75, 0.1228]]}}, "values": {"formation_energy_eV_per_atom": -1.522, "energy_above_hull_meV_per_atom": 0, "cohesive_energy_eV_per_atom": 4.39, "band_gap_eV": 1.41, "gap_is_direct": true, "least_direct_gap_eV": 1.41, "density_g_per_cm3": 4.4, "volume_Å3_per_atom": 26.08, "magnetic_order": "none", "dimensions_of_bonding": 3, "is_polar": false, "nearest_neighbours_Å": {"Ca–As": 2.94, "La–As": 2.97}, "neighbours": {"Ca1": "6 As (3 at 2.96 and 3 at 3.30 Å) [CaAs₆ octahedron, uneven bonds, angles 80 to 107°]", "Ca2": "6 As (3 at 2.99 and 3 at 3.26 Å) [CaAs₆ octahedron, angles 81 to 108°]", "Ca3": "6 As (3 at 2.94 and 3 at 3.30 Å) and 3 La at 3.53 Å [CaAs₆ octahedron, uneven bonds, angles 79 to 107°]", "La": "6 As (3 at 2.97 and 3 at 3.27 Å) and 3 Ca at 3.53 Å [LaAs₆ octahedron, uneven bonds, angles 80 to 107°]", "As": "6 Ca at 2.94 to 3.30 Å and 2 La at 2.97 and 3.27 Å"}, "shortest_distances_of_other_pairs_Å": {"Ca–Ca": 3.49}, "lowest_mixture_of_other_formulas": [{"formula": "Ca3As2", "space_group": "Pnma", "share_of_atoms": 0.714, "formation_energy_eV_per_atom": -1.382, "structure_is_from": "our own calculations"}, {"formula": "LaAs", "space_group": "Fm-3m", "share_of_atoms": 0.286, "formation_energy_eV_per_atom": -1.834, "structure_is_from": "the Materials Project"}], "energy_above_that_mixture_meV_per_atom": -11}, "notes_on_the_results": {"notes": ["Through their 6 As, Ca1 and Ca2 each share faces with 4 Ca and 1 La, edges with 3 Ca and 3 La, and corners with 12 Ca (Ca–As–Ca 131 to 161°) and 3 La. Through its 6 As, Ca3 shares faces with 2 Ca and 3 La, edges with 6 Ca, and corners with 12 Ca (Ca–As–Ca 133 to 136°) and 3 La. Through its 6 As, La shares faces with 5 Ca, edges with 6 Ca, and corners with 9 Ca and 6 La (La–As–La 132°).", "The relaxed crystal is itself among the listed phases, one from Alexandria.", "No moments survive from a start with parallel spins.", "The band gap is direct, at Γ."], "on_the_method": {"known_error": "On compounds with a large volume per atom in our tests, it missed measured formation enthalpies by 0.06 eV per atom and volumes by 1.7% on average. Its competing phases and elements may have used any of our builds. Put on one zero, their energies agreed within 0.13 meV per atom in nine of ten, but about one magnetic run in fifty ended in another state."}}, "run_times": {"relaxation_and_ground_state": ["The learned potential PET-MAD, first guess at the structure, which DFT may not use (28 atoms): 14 s on 4 vCPUs (AMD EPYC).", "r²SCAN+rVV10 single point, 2 runs (28 atoms): 15 s (54 k-points) and 16 s (3×3×3 k-mesh, spin-polarised) on 16 vCPUs (AMD EPYC).", "r²SCAN+rVV10 relaxation (28 atoms, 3×3×3 k-mesh, 5 steps): 18 s on 16 vCPUs (AMD EPYC).", "r²SCAN+rVV10 single point with band energies, 2 runs (28 atoms, 3×3×3 k-mesh): 11 s (bands at 3 k-points) and 23 s (bands at 31 k-points) on 16 vCPUs (AMD EPYC).", "Together these used 23 vCPU-minutes."]}}